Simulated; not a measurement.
{"formula": "TlAg2AsO4", "space_group": "I-42m", "property": "band gap", "method": {"name": "HSE06, without phonons or spin–orbit coupling, but for the values that name the coupling", "program": "dft", "known_error": "In our tests on 80 compounds of Cu or Ag, HSE06 missed the measured gap by 0.35 eV on average, and was usually too narrow."}, "notes": ["The change that spin–orbit coupling makes to the gap is from HSE06 made self-consistent with it.", "Coordinates of k are in the reciprocal axes of the conventional cell."], "structure": {"cell": {"a": 5.87, "c": 7.334}, "sites": [["Tl", "2a", 0, 0, 0], ["Ag", "4d", 0, 0.5, 0.25], ["As", "2b", 0, 0, 0.5], ["O", "8i", 0.1683, 0.1683, 0.3676]], "relaxed_in": "r²SCAN", "starting_structure": "a calculated one from the Alexandria database"}, "values": {"band_gap_eV": 3.04, "gap_type": "indirect", "valence_top_at": "zone-boundary point k = (0, 0, 1)", "conduction_bottom_at": "zone-boundary point k = (0.5, 0, 0.5)", "least_direct_gap_eV": 3.23, "least_direct_gap_at": "zone-boundary point k = (0.5, 0, 0.5)", "band_gap_with_spin_orbit_eV": 2.94, "least_direct_gap_with_spin_orbit_eV": 3.13}, "ground_state": {"method": "r²SCAN", "program": "dft", "energy_above_hull_meV_per_atom": 0, "band_gap_eV": 1.99, "band_gap_with_spin_orbit_eV": 1.89, "magnetic_order": "none"}, "run_times": {"this_property": ["HSE06 single point with band energies, 2 runs (8 atoms): 14 s (3×3×3 k-mesh, bands at 2 k-points) and 21 s (75 k-points, bands at 3 k-points) on 16 vCPUs (Intel Xeon).", "HSE06+SOC single point with band energies (8 atoms, 3×3×3 k-mesh, bands at 2 k-points): 32 s on 16 vCPUs (AMD EPYC).", "Together these used 18 vCPU-minutes."]}}